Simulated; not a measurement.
{"formula": "Ca3Al2Si3O12", "space_group": "Ia-3d", "property": "the elastic constants, and the bulk, shear and Young's moduli", "method": {"name": "small strains, starting from the crystal as relaxed in LDA", "program": "our DFT code", "run_in": "LDA", "as_run": ["Our DFT code strained the relaxed crystal, in LDA."], "in_general": "The cell is strained slightly along each independent direction, its atoms are relaxed, and the elastic constants are read from the stresses, in the ground state's own method and magnetic order. The moduli are Hill's means for a dense polycrystal at 0 K. They say how a perfect crystal gives at first, and nothing of when it yields or breaks. Our DFT code, VASP or ABINIT gives the forces and stresses, and our own scripts fit the constants to them. Outside our DFT code they also relax the atoms, and they correct VASP's stress for its cutoff."}, "notes": ["Our DFT code strained the relaxed crystal, in LDA."], "structure": {"cell": {"a": 11.713}, "sites": [["Ca", "24c", 0.125, 0, 0.25], ["Al", "16a", 0, 0, 0], ["Si", "24d", 0.375, 0, 0.25], ["O", "96h", 0.0377, 0.0465, 0.6509]], "relaxed_in": "LDA", "starting_structure": "a measured one from the Crystallography Open Database"}, "values": {"bulk_modulus_in_GPa": 177, "shear_modulus_in_GPa": 108, "Young's_modulus_in_GPa": 270}, "notes_on_the_results": {"notes": ["Elastic constants in GPa (atoms relaxed under strains of about 1%): C₁₁ = 333, C₁₂ = 98.6, C₄₄ = 103.", "A polycrystal, by Hill's mean: bulk modulus 177 GPa, shear modulus 108 GPa, Young's modulus 270 GPa, Poisson's ratio 0.25."]}, "run_times": {"this_calculation": ["Our DFT code, LDA relaxation in a fixed cell for the elastic constants, 2 runs (80 atoms, 3×3×3 k-mesh): 23 s (5 steps) and 1.8 min (4 steps) on 16 vCPUs."]}}